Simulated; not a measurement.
{"formula": "LiTaO3", "space_group": "R3c", "property": "electronic permittivity and Born charges", "method": {"name": "HSE06 perturbation theory, with the ions held, on the structure from r²SCAN", "program": "dft", "known_error": "In our tests of HSE06 on 19 crystals without moments, the electronic permittivity was typically 2% from the measured one, and at worst 35% too low."}, "notes": ["The indices and the reflectance, at normal incidence, hold well below the gap and above the vibrations, and the polarisability is by Clausius and Mossotti's relation. A single permittivity is a mean over directions, and the single index and the reflectance follow from the mean electronic permittivity. The principal indices are listed lowest first, and the birefringence is their spread.", "Tensors have x along a and y in the plane of a and b, and a Born tensor is that of the atom at its site's listed position, with a row for each direction of the field.", "The structure's stability wasn't tested in HSE06.", "The values leave out spin–orbit coupling.", "The remaining notes are on the crystal's structure and ground state.", "In a wide-gap oxide of Ti, V, Nb, Ta, Mo or W, the gap in r²SCAN is typically 0 to 15% below the measured edge of absorption, by our tests.", "With spin–orbit coupling a gap in r²SCAN is usually too narrow, so it needn't be nearer the real one than the gap without."], "caution": "The crystal's structure or ground state is in some doubt; see the notes after the results.", "values": {"electronic_permittivity": 4.33, "refractive_index": 2.08, "principal_refractive_indices": [2.081, 2.081, 2.083], "birefringence": 0.002, "reflectance_below_the_gap": 0.123, "electronic_polarisability_Å3_per_formula_unit": 6.6, "electronic_permittivity_tensor": [[4.33, 0, 0], [0, 4.33, 0], [0, 0, 4.34]], "born_charges_e": [{"site": "Li", "mean": 1.12, "tensor": [[1.17, 0.16, 0], [-0.16, 1.17, 0], [0, 0, 1.04]]}, {"site": "Ta", "mean": 7.07, "tensor": [[7.09, 1.34, 0], [-1.34, 7.09, 0], [0, 0, 7.04]]}, {"site": "O", "mean": -2.73, "tensor": [[-1.66, 0.18, 0.11], [0.22, -3.85, -1.75], [0.15, -1.72, -2.69]]}]}, "measured": ["The measured refractive index is 2.111, for light of 2,000 nm polarised along c, by minimum deviation in a prism, on a single crystal (Bond, Journal of Applied Physics, 1965).", "The measured refractive index is 2.107, for light of 2,000 nm polarised in the basal plane, by minimum deviation in a prism, on a single crystal (Bond, Journal of Applied Physics, 1965).", "An index that is measured with visible or near-infrared light lies above its long-wavelength limit, and the more so the nearer the light is to the gap.", "Measured: electronic permittivity 4.75 (single crystal, at 500 nm, along c, square of index near 500 nm, not long-wavelength limit).", "Measured: refractive index 2.175 (single crystal, at 589 nm).", "Measured: refractive index 2.176 (single crystal, n0).", "Measured: refractive index 2.18 (single crystal, at 633 nm, listed as n0).", "Measured: size of the birefringence 0.002 (stoichiometric, negative sign).", "Measured: size of the birefringence 0.002 (stoichiometric composition).", "Measured: size of the birefringence 0.002 (at 632.8 nm)."], "structure": {"cell": {"a": 5.137, "c": 13.801}, "sites": [["Li", "6a", 0, 0, 0], ["Ta", "6a", 0, 0, 0.2169], ["O", "18b", 0.0472, 0.3437, 0.2857]], "relaxed_in": "r²SCAN", "starting_structure": "a measured one from the Crystallography Open Database"}, "ground_state": {"method": "r²SCAN", "program": "dft", "energy_above_hull_meV_per_atom": 0, "magnetic_order": "none"}, "notes_on_the_results": {"notes": ["The remaining notes are on the crystal's structure and ground state.", "Learned potentials relaxed some other structures of this formula and put them higher, and DFT didn't calculate them, so one may still be lower."]}, "run_times": {"this_property": ["HSE06 single point (10 atoms, 3×3×3 k-mesh): 7 s on 16 vCPUs (Intel Xeon).", "HSE06 DFPT permittivity and Born charges with their ground state (10 atoms, 3×3×3 k-mesh, 4×4×4 k-mesh for the field's response in a reduced basis, 3×3×3 k-mesh for the exact exchange in that response): 2.8 min on 16 vCPUs (AMD EPYC).", "Together these used 47 vCPU-minutes."]}}